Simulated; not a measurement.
{"material": "amorphous SrO on InAlAs₂", "family": "amorphous insulators on silicon, germanium and other cubic channels", "design": {"channel": "InAlAs2", "host": "Sr", "guest": null, "share": 0.4, "nitrogen": 0}, "what": "one periodic stack of partly crystallised SrO and InAlAs₂(001), with two interfaces", "formula": "Al24In24Sr69As40O81", "method": "A stack is periodic, with two abrupt interfaces on InAlAs₂(001), and has no native oxide, interlayer, hydrogen or fixed charge. Both of the channel's faces end in Al and In. The insulator has just enough extra anions to take the electrons of the faces' cut bonds. The channel is an unstrained, ordered cell of eight atoms, and not a random alloy. The insulator was melted and quenched between the faces by the learned potential PET-MAD, with every mass set to 25 u, under restraints that keep the channel whole, its back bonds free of anions, the anions apart and the film unpolarised. Then r²SCAN relaxed it for up to about eight steps at one k-point, with the channel's inner planes held, and lined up the two sides by the potentials at their atoms. The insulator's edges are medians over 6 cells of the glass alone, which PET-MAD quenched and r²SCAN relaxed. They are from PBE0 with 1/ε∞ of exact exchange, in one snapshot of PET-MAD's zero-point and 300 K vibrations. The channel's edges are HSE06's at r²SCAN's lattice, with the valence edge raised as spin–orbit coupling raises r²SCAN's. The code is our DFT code, but for the channel's lattice and spin–orbit shift and the glass's ε∞, which are VASP's.", "check_against_measurements": {"summary": "This method failed its check, against internal photoemission from one group on 12 channels and photoemission from seven groups on silicon. Between channels, a change in the insulator's conduction edge over the channel's valence edge was 0.68 eV off (root mean square), where 0.5 was allowed and predicting no change gives 0.70. A change of insulator was 0.69 eV off for electrons, against 0.64, and 0.87 for holes, against 0.92. Without silica, both were about twice as far off as predicting no change. Against internal photoemission, the conduction edges of insulators other than silica lay 0.5 eV too low on silicon, on average, and 0.5 eV too high on germanium. Barriers for holes were 0.7 eV too high on average, and Al₂O₃'s and HfO₂'s on silicon 0.9 to 2.3 eV too high. Nine of the alloy channels weren't compared, SiGe among them. The channel's gap, which the barrier for electrons subtracts, is unchecked, as are the density, the permittivity and the bonds.", "properties": {}}, "caveats": ["The potential feels no long-range field, and it sets where the ions near the interface end up, and so the interface's dipole. Melting eight pairs again in r²SCAN moved their mean barriers by up to 0.7 eV, and the standard errors leave that out.", "A stack has a gap if r²SCAN gives it over 0.3 eV at its one k-point. The others are averaged in, and the mean is unsound if they are the majority.", "By our own rule, a cell is partly crystallised if its cations' strongest Bragg peak is over half a perfect crystal's. Glassy ones have 0.15 to 0.4 of it, and some lie between.", "The hybrid's gaps of these glasses can miss those of real films by about 2 eV either way. Silica's is 9.9 eV against a measured 8.9 (Afanas'ev and Stesmans, 2000)."], "this_stack": {"electron_barrier_ev": 1.642, "hole_barrier_ev": 1.121, "r2scan_gap_at_one_k_point_ev": 1.517}, "mean_of_all_stacks": {"electron_barrier_ev": 1.174, "hole_barrier_ev": 1.589, "percent_with_a_gap": 100.0}, "partly_crystallised": true, "strongest_bragg_peak_of_the_cations": 0.621, "mean_atom_of_the_channel_faces": {"bonds_to_insulator_anions": 2.0, "bonds_to_insulator_cations": 0.0, "bonds_along_the_face": 0.0, "share_with_under_four_bonds": 0.0}, "largest_force_left_ev_angstrom": 0.071, "quench_ps": 13.8, "structure_from_learned_potential": {"lattice_angstrom": [[11.771, 0.0, 0.0], [0.0, 11.771, 0.0], [0.0, 0.0, 38.466]], "sites_fractional": [["Al", 0.9752, 0.9827, 0.3874], ["In", 0.2581, 0.2687, 0.3772], ["Al", 0.0205, 0.5168, 0.3884], ["In", 0.2226, 0.7302, 0.3801], ["Al", 0.5145, 0.0139, 0.3824], ["In", 0.7367, 0.2328, 0.3807], ["Al", 0.4815, 0.4795, 0.3839], ["In", 0.7631, 0.7707, 0.3829], ["As", 0.1019, 0.3769, 0.3448], ["As", 0.3864, 0.1261, 0.3433], ["As", 0.1063, 0.879, 0.3464], ["As", 0.3866, 0.6252, 0.3456], ["As", 0.6163, 0.3774, 0.3455], ["As", 0.8913, 0.1254, 0.3451], ["As", 0.6083, 0.871, 0.3449], ["As", 0.8894, 0.6268, 0.3479], ["Al", 0.9984, 0.2489, 0.3054], ["In", 0.248, 0.9989, 0.3064], ["Al", 0.9986, 0.7507, 0.3063], ["In", 0.2486, 0.4996, 0.3067], ["Al", 0.501, 0.2506, 0.3054], ["In", 0.7491, 0.9994, 0.3069], ["Al", 0.4971, 0.7475, 0.306], ["In", 0.754, 0.504, 0.3069], ["As", 0.1142, 0.125, 0.2678], ["As", 0.3858, 0.375, 0.2678], ["As", 0.1142, 0.625, 0.2678], ["As", 0.3858, 0.875, 0.2678], ["As", 0.6142, 0.125, 0.2678], ["As", 0.8858, 0.375, 0.2678], ["As", 0.6142, 0.625, 0.2678], ["As", 0.8858, 0.875, 0.2678], ["Al", 0.0, 0.0, 0.2295], ["In", 0.25, 0.25, 0.2295], ["Al", 0.0, 0.5, 0.2295], ["In", 0.25, 0.75, 0.2295], ["Al", 0.5, 0.0, 0.2295], ["In", 0.75, 0.25, 0.2295], ["Al", 0.5, 0.5, 0.2295], ["In", 0.75, 0.75, 0.2295], ["As", 0.1142, 0.375, 0.1913], ["As", 0.3858, 0.125, 0.1913], ["As", 0.1142, 0.875, 0.1913], ["As", 0.3858, 0.625, 0.1913], ["As", 0.6142, 0.375, 0.1913], ["As", 0.8858, 0.125, 0.1913], ["As", 0.6142, 0.875, 0.1913], ["As", 0.8858, 0.625, 0.1913], ["Al", 0.0, 0.25, 0.153], ["In", 0.25, 0.0, 0.153], ["Al", 0.0, 0.75, 0.153], ["In", 0.25, 0.5, 0.153], ["Al", 0.5, 0.25, 0.153], ["In", 0.75, 0.0, 0.153], ["Al", 0.5, 0.75, 0.153], ["In", 0.75, 0.5, 0.153], ["As", 0.1142, 0.125, 0.1148], ["As", 0.3858, 0.375, 0.1148], ["As", 0.1142, 0.625, 0.1148], ["As", 0.3858, 0.875, 0.1148], ["As", 0.6142, 0.125, 0.1148], ["As", 0.8858, 0.375, 0.1148], ["As", 0.6142, 0.625, 0.1148], ["As", 0.8858, 0.875, 0.1148], ["Al", 0.997, 0.0007, 0.0758], ["In", 0.2528, 0.2493, 0.0757], ["Al", 0.999, 0.499, 0.0772], ["In", 0.2504, 0.751, 0.0763], ["Al", 0.4999, 0.002, 0.0759], ["In", 0.7569, 0.2441, 0.0755], ["Al", 0.5005, 0.4978, 0.0777], ["In", 0.7518, 0.7516, 0.0765], ["As", 0.1096, 0.3726, 0.0387], ["As", 0.3922, 0.1284, 0.0344], ["As", 0.1109, 0.876, 0.038], ["As", 0.3916, 0.6239, 0.0394], ["As", 0.6183, 0.3751, 0.0394], ["As", 0.8894, 0.1191, 0.0323], ["As", 0.6185, 0.8799, 0.0384], ["As", 0.894, 0.6293, 0.0382], ["Al", 0.0315, 0.2305, 0.9957], ["In", 0.2371, 0.0095, 0.0015], ["Al", 0.021, 0.7386, 0.9973], ["In", 0.2335, 0.5184, 0.0056], ["Al", 0.5317, 0.2424, 0.9969], ["In", 0.7392, 0.0019, 0.9941], ["Al", 0.5183, 0.7413, 0.0017], ["In", 0.7312, 0.5282, 0.0051], ["Sr", 0.2954, 0.2487, 0.9483], ["Sr", 0.8047, 0.4536, 0.8785], ["Sr", 0.2562, 0.0411, 0.5496], ["Sr", 0.9094, 0.2396, 0.7877], ["Sr", 0.0604, 0.9572, 0.8253], ["O", 0.3778, 0.3848, 0.398], ["Sr", 0.7714, 0.2849, 0.9616], ["Sr", 0.6836, 0.9773, 0.6828], ["O", 0.9493, 0.4572, 0.4227], ["Sr", 0.4786, 0.2576, 0.5456], ["Sr", 0.5369, 0.4767, 0.6135], ["Sr", 0.1683, 0.7391, 0.7551], ["O", 0.4469, 0.3041, 0.4853], ["O", 0.7906, 0.9895, 0.4959], ["Sr", 0.2178, 0.4854, 0.8946], ["Sr", 0.0437, 0.7794, 0.5598], ["O", 0.8133, 0.5471, 0.7287], ["O", 0.0044, 0.8075, 0.722], ["Sr", 0.7225, 0.7591, 0.6124], ["O", 0.2122, 0.0979, 0.8288], ["O", 0.4697, 0.4982, 0.5533], ["O", 0.8399, 0.1082, 0.6843], ["O", 0.4552, 0.6471, 0.8136], ["Sr", 0.7774, 0.052, 0.8837], ["O", 0.6884, 0.7512, 0.6765], ["Sr", 0.1962, 0.2751, 0.7428], ["O", 0.648, 0.8859, 0.7481], ["O", 0.7197, 0.9465, 0.9431], ["Sr", 0.4908, 0.9688, 0.6168], ["Sr", 0.5731, 0.2404, 0.8916], ["Sr", 0.4793, 0.2473, 0.6936], ["Sr", 0.9317, 0.0092, 0.6141], ["O", 0.2429, 0.2019, 0.4269], ["O", 0.4976, 0.3196, 0.9604], ["Sr", 0.0784, 0.8025, 0.6631], ["Sr", 0.278, 0.5144, 0.6897], ["O", 0.6223, 0.3457, 0.6625], ["Sr", 0.9796, 0.7134, 0.8759], ["Sr", 0.9948, 0.5258, 0.4902], ["O", 0.0533, 0.9843, 0.5581], ["O", 0.3739, 0.6599, 0.731], ["Sr", 0.0263, 0.2301, 0.663], ["Sr", 0.4838, 0.7132, 0.5459], ["Sr", 0.7897, 0.278, 0.4976], ["Sr", 0.038, 0.2788, 0.5567], ["Sr", 0.2409, 0.9879, 0.4307], ["O", 0.4998, 0.7694, 0.6057], ["O", 0.9441, 0.7666, 0.6139], ["O", 0.6884, 0.7527, 0.5405], ["O", 0.999, 0.2356, 0.493], ["O", 0.1303, 0.6486, 0.9841], ["O", 0.9495, 0.7799, 0.9602], ["Sr", 0.2883, 0.2819, 0.838], ["Sr", 0.4935, 0.9896, 0.9503], ["O", 0.47, 0.0521, 0.5596], ["O", 0.157, 0.8333, 0.8911], ["O", 0.4514, 0.9724, 0.4206], ["Sr", 0.5928, 0.2963, 0.8052], ["Sr", 0.4735, 0.7459, 0.6792], ["Sr", 0.2712, 0.7523, 0.9391], ["Sr", 0.3275, 0.0451, 0.7821], ["Sr", 0.2962, 0.5404, 0.44], ["Sr", 0.7487, 0.0264, 0.4378], ["O", 0.7803, 0.2424, 0.9042], ["O", 0.8945, 0.406, 0.6615], ["Sr", 0.0065, 0.0153, 0.4975], ["O", 0.6131, 0.1147, 0.3963], ["Sr", 0.4781, 0.778, 0.77], ["O", 0.2803, 0.7691, 0.429], ["O", 0.2747, 0.4589, 0.9571], ["O", 0.7842, 0.4917, 0.9548], ["Sr", 0.25, 0.0414, 0.8878], ["Sr", 0.6693, 0.9756, 0.5489], ["Sr", 0.4591, 0.218, 0.4318], ["Sr", 0.9963, 0.0215, 0.7241], ["O", 0.1338, 0.1388, 0.9811], ["O", 0.855, 0.9095, 0.3985], ["O", 0.7577, 0.4858, 0.4866], ["O", 0.3848, 0.6238, 0.9013], ["O", 0.4176, 0.6607, 0.4849], ["O", 0.2493, 0.2596, 0.549], ["Sr", 0.535, 0.4895, 0.4904], ["O", 0.0165, 0.5286, 0.8974], ["Sr", 0.3033, 0.6974, 0.6166], ["Sr", 0.2741, 0.7209, 0.8417], ["O", 0.9387, 0.3608, 0.8367], ["Sr", 0.4919, 0.7561, 0.434], ["Sr", 0.0435, 0.9504, 0.9359], ["O", 0.4904, 0.0565, 0.675], ["Sr", 0.2208, 0.7647, 0.4917], ["O", 0.4218, 0.5709, 0.6516], ["O", 0.2807, 0.2963, 0.6883], ["O", 0.6898, 0.3103, 0.5531], ["Sr", 0.2708, 0.0359, 0.6795], ["Sr", 0.355, 0.5069, 0.7796], ["Sr", 0.9624, 0.5488, 0.6186], ["O", 0.2033, 0.2747, 0.8954], ["O", 0.0707, 0.7169, 0.8192], ["O", 0.9941, 0.2841, 0.731], ["O", 0.075, 0.0225, 0.6614], ["O", 0.1403, 0.5887, 0.4002], ["O", 0.7059, 0.9704, 0.611], ["O", 0.0014, 0.7341, 0.4988], ["O", 0.6009, 0.4135, 0.8605], ["O", 0.9726, 0.4816, 0.5544], ["O", 0.3923, 0.2883, 0.7819], ["Sr", 0.7122, 0.5336, 0.6758], ["Sr", 0.7602, 0.5194, 0.5503], ["O", 0.2444, 0.7051, 0.5546], ["O", 0.2987, 0.8516, 0.7931], ["Sr", 0.9992, 0.2535, 0.8888], ["O", 0.7639, 0.6672, 0.8834], ["O", 0.918, 0.0351, 0.7889], ["Sr", 0.4712, 0.5211, 0.9495], ["O", 0.7168, 0.2253, 0.7635], ["Sr", 0.7889, 0.2862, 0.7084], ["O", 0.7857, 0.2369, 0.4331], ["Sr", 0.2283, 0.272, 0.4871], ["Sr", 0.7536, 0.7334, 0.9408], ["O", 0.9717, 0.3012, 0.9615], ["O", 0.2161, 0.9764, 0.4916], ["O", 0.4475, 0.7982, 0.9676], ["Sr", 0.0554, 0.512, 0.8096], ["O", 0.192, 0.4742, 0.4873], ["O", 0.6154, 0.6447, 0.9845], ["Sr", 0.7147, 0.0328, 0.785], ["O", 0.7351, 0.5414, 0.6113], ["Sr", 0.7691, 0.2961, 0.6164], ["O", 0.2578, 0.9595, 0.9508], ["O", 0.2382, 0.4811, 0.8324], ["O", 0.4194, 0.1187, 0.9101], ["O", 0.7094, 0.7304, 0.4327], ["O", 0.1251, 0.5955, 0.6566], ["O", 0.9481, 0.2115, 0.6059], ["O", 0.6249, 0.137, 0.9836], ["Sr", 0.9987, 0.2487, 0.4293], ["Sr", 0.8026, 0.7488, 0.7311], ["Sr", 0.7481, 0.5169, 0.4265], ["Sr", 0.8015, 0.7748, 0.4896], ["Sr", 0.2647, 0.4994, 0.544], ["O", 0.9817, 0.0411, 0.8845], ["O", 0.5339, 0.537, 0.422], ["O", 0.6382, 0.1251, 0.84], ["O", 0.1597, 0.5104, 0.7524], ["Sr", 0.5558, 0.61, 0.8629], ["O", 0.0297, 0.0422, 0.4244], ["Sr", 0.9908, 0.5042, 0.9562], ["O", 0.2969, 0.8486, 0.6558], ["O", 0.1996, 0.0696, 0.7372], ["Sr", 0.9959, 0.4942, 0.7111]]}, "structure_after_r2scan": {"lattice_angstrom": [[11.771, 0.0, 0.0], [0.0, 11.771, 0.0], [0.0, 0.0, 38.466]], "sites_fractional": [["Al", 0.9755, 0.9851, 0.3869], ["In", 0.259, 0.2686, 0.3784], ["Al", 0.0214, 0.5148, 0.3881], ["In", 0.2217, 0.7278, 0.3805], ["Al", 0.5142, 0.014, 0.3811], ["In", 0.7356, 0.2337, 0.3811], ["Al", 0.4815, 0.4814, 0.3827], ["In", 0.7664, 0.7742, 0.3828], ["As", 0.1035, 0.3752, 0.3446], ["As", 0.3838, 0.1255, 0.3429], ["As", 0.105, 0.8762, 0.346], ["As", 0.3859, 0.6273, 0.3448], ["As", 0.6162, 0.3772, 0.3447], ["As", 0.8901, 0.1275, 0.3448], ["As", 0.6102, 0.8703, 0.3441], ["As", 0.8908, 0.6283, 0.3478], ["Al", 0.9986, 0.249, 0.3055], ["In", 0.2464, 0.9971, 0.3067], ["Al", 0.9984, 0.7499, 0.3064], ["In", 0.2491, 0.4993, 0.3072], ["Al", 0.5006, 0.2498, 0.3058], ["In", 0.7497, 1.0, 0.3072], ["Al", 0.4978, 0.7479, 0.3057], ["In", 0.7547, 0.5048, 0.3073], ["As", 0.1142, 0.125, 0.2678], ["As", 0.3858, 0.375, 0.2678], ["As", 0.1142, 0.625, 0.2678], ["As", 0.3858, 0.875, 0.2678], ["As", 0.6142, 0.125, 0.2678], ["As", 0.8858, 0.375, 0.2678], ["As", 0.6142, 0.625, 0.2678], ["As", 0.8858, 0.875, 0.2678], ["Al", 0.0, 0.0, 0.2295], ["In", 0.25, 0.25, 0.2295], ["Al", 0.0, 0.5, 0.2295], ["In", 0.25, 0.75, 0.2295], ["Al", 0.5, 0.0, 0.2295], ["In", 0.75, 0.25, 0.2295], ["Al", 0.5, 0.5, 0.2295], ["In", 0.75, 0.75, 0.2295], ["As", 0.1142, 0.375, 0.1913], ["As", 0.3858, 0.125, 0.1913], ["As", 0.1142, 0.875, 0.1913], ["As", 0.3858, 0.625, 0.1913], ["As", 0.6142, 0.375, 0.1913], ["As", 0.8858, 0.125, 0.1913], ["As", 0.6142, 0.875, 0.1913], ["As", 0.8858, 0.625, 0.1913], ["Al", 0.0, 0.25, 0.153], ["In", 0.25, 0.0, 0.153], ["Al", 0.0, 0.75, 0.153], ["In", 0.25, 0.5, 0.153], ["Al", 0.5, 0.25, 0.153], ["In", 0.75, 0.0, 0.153], ["Al", 0.5, 0.75, 0.153], ["In", 0.75, 0.5, 0.153], ["As", 0.1142, 0.125, 0.1148], ["As", 0.3858, 0.375, 0.1148], ["As", 0.1142, 0.625, 0.1148], ["As", 0.3858, 0.875, 0.1148], ["As", 0.6142, 0.125, 0.1148], ["As", 0.8858, 0.375, 0.1148], ["As", 0.6142, 0.625, 0.1148], ["As", 0.8858, 0.875, 0.1148], ["Al", 0.9973, 0.0005, 0.0754], ["In", 0.252, 0.2497, 0.0756], ["Al", 0.999, 0.4986, 0.077], ["In", 0.2498, 0.7512, 0.0764], ["Al", 0.5003, 0.0018, 0.0757], ["In", 0.7571, 0.2438, 0.0754], ["Al", 0.4998, 0.4985, 0.0773], ["In", 0.7518, 0.7512, 0.0767], ["As", 0.1081, 0.3717, 0.0387], ["As", 0.3915, 0.1289, 0.0351], ["As", 0.1101, 0.8743, 0.038], ["As", 0.3895, 0.6247, 0.0395], ["As", 0.6174, 0.3747, 0.0399], ["As", 0.8891, 0.1193, 0.0326], ["As", 0.6183, 0.8783, 0.0386], ["As", 0.8926, 0.628, 0.0385], ["Al", 0.0299, 0.2313, 0.9954], ["In", 0.2358, 0.0109, 0.0017], ["Al", 0.0187, 0.7364, 0.9975], ["In", 0.2322, 0.5177, 0.0052], ["Al", 0.5311, 0.2419, 0.9976], ["In", 0.7377, 0.0018, 0.9942], ["Al", 0.5175, 0.7405, 0.0018], ["In", 0.73, 0.5268, 0.0049], ["Sr", 0.2957, 0.2475, 0.9484], ["Sr", 0.8002, 0.4515, 0.8776], ["Sr", 0.2609, 0.0318, 0.5457], ["Sr", 0.9036, 0.2337, 0.7878], ["Sr", 0.0612, 0.9544, 0.8249], ["O", 0.3787, 0.3864, 0.397], ["Sr", 0.7674, 0.2829, 0.9608], ["Sr", 0.6488, 0.967, 0.687], ["O", 0.9457, 0.4543, 0.4212], ["Sr", 0.4713, 0.2553, 0.5477], ["Sr", 0.537, 0.5137, 0.6099], ["Sr", 0.1561, 0.7362, 0.7581], ["O", 0.4467, 0.3056, 0.4866], ["O", 0.7868, 0.9779, 0.495], ["Sr", 0.2129, 0.4866, 0.8961], ["Sr", 0.0406, 0.8049, 0.5614], ["O", 0.809, 0.5564, 0.7307], ["O", 0.0022, 0.806, 0.7221], ["Sr", 0.7225, 0.7559, 0.6147], ["O", 0.206, 0.1034, 0.8301], ["O", 0.4422, 0.5016, 0.5545], ["O", 0.8205, 0.0676, 0.6878], ["O", 0.4471, 0.647, 0.814], ["Sr", 0.778, 0.0497, 0.8829], ["O", 0.6743, 0.7436, 0.6775], ["Sr", 0.1903, 0.2691, 0.7441], ["O", 0.6288, 0.8873, 0.7479], ["O", 0.7197, 0.9494, 0.943], ["Sr", 0.4792, 0.9503, 0.6167], ["Sr", 0.573, 0.2368, 0.8902], ["Sr", 0.4525, 0.2682, 0.6757], ["Sr", 0.8962, 0.0157, 0.6285], ["O", 0.2509, 0.2034, 0.4281], ["O", 0.4982, 0.3176, 0.9608], ["Sr", 0.0768, 0.8047, 0.6636], ["Sr", 0.257, 0.5125, 0.6921], ["O", 0.6302, 0.3437, 0.6604], ["Sr", 0.9739, 0.7153, 0.8764], ["Sr", 0.9935, 0.5201, 0.492], ["O", 0.0547, 0.0124, 0.5533], ["O", 0.3542, 0.6602, 0.7327], ["Sr", 0.045, 0.2399, 0.6633], ["Sr", 0.4671, 0.716, 0.5454], ["Sr", 0.7864, 0.2868, 0.4982], ["Sr", 0.0371, 0.2335, 0.5592], ["Sr", 0.2471, 0.9862, 0.4304], ["O", 0.4974, 0.7343, 0.6076], ["O", 0.9414, 0.7713, 0.6145], ["O", 0.6811, 0.7437, 0.5411], ["O", 0.9948, 0.2354, 0.4919], ["O", 0.1275, 0.6465, 0.9836], ["O", 0.945, 0.7786, 0.9609], ["Sr", 0.2886, 0.2851, 0.8398], ["Sr", 0.4917, 0.9907, 0.95], ["O", 0.4708, 0.0375, 0.5583], ["O", 0.1548, 0.8298, 0.8928], ["O", 0.4612, 0.9681, 0.4203], ["Sr", 0.5876, 0.2941, 0.8033], ["Sr", 0.4633, 0.7234, 0.6801], ["Sr", 0.2721, 0.7521, 0.94], ["Sr", 0.3248, 0.0475, 0.7845], ["Sr", 0.3029, 0.5402, 0.4413], ["Sr", 0.7312, 0.0184, 0.4383], ["O", 0.7793, 0.2413, 0.9033], ["O", 0.896, 0.4077, 0.6633], ["Sr", 0.0029, 0.0147, 0.4933], ["O", 0.6103, 0.1174, 0.394], ["Sr", 0.4626, 0.78, 0.7706], ["O", 0.2816, 0.7679, 0.4285], ["O", 0.2771, 0.4579, 0.9576], ["O", 0.7792, 0.4896, 0.9546], ["Sr", 0.2465, 0.0405, 0.8878], ["Sr", 0.668, 0.9649, 0.5495], ["Sr", 0.4641, 0.2247, 0.4325], ["Sr", 0.9912, 0.0194, 0.7254], ["O", 0.1332, 0.1399, 0.9812], ["O", 0.8547, 0.9145, 0.3992], ["O", 0.7654, 0.4937, 0.487], ["O", 0.3821, 0.6226, 0.9017], ["O", 0.4188, 0.6587, 0.4844], ["O", 0.2504, 0.2459, 0.5477], ["Sr", 0.5344, 0.4875, 0.4973], ["O", 0.0107, 0.5285, 0.8966], ["Sr", 0.2928, 0.6835, 0.6177], ["Sr", 0.2685, 0.7175, 0.8433], ["O", 0.9327, 0.3563, 0.8369], ["Sr", 0.4938, 0.7544, 0.4345], ["Sr", 0.0435, 0.9468, 0.9363], ["O", 0.4708, 0.0692, 0.6692], ["Sr", 0.212, 0.7549, 0.4913], ["O", 0.4125, 0.5438, 0.6557], ["O", 0.246, 0.2972, 0.6859], ["O", 0.6768, 0.3357, 0.5501], ["Sr", 0.2672, 0.0263, 0.6819], ["Sr", 0.3465, 0.5053, 0.7807], ["Sr", 0.9661, 0.5494, 0.6191], ["O", 0.2002, 0.2769, 0.8966], ["O", 0.066, 0.715, 0.8207], ["O", 0.9855, 0.2676, 0.7297], ["O", 0.0709, 0.0252, 0.6646], ["O", 0.1411, 0.586, 0.4005], ["O", 0.6894, 0.9588, 0.6117], ["O", 0.9963, 0.7293, 0.5024], ["O", 0.5952, 0.4101, 0.8593], ["O", 0.9823, 0.4706, 0.5556], ["O", 0.3832, 0.2887, 0.7835], ["Sr", 0.7158, 0.5266, 0.6771], ["Sr", 0.7747, 0.533, 0.5504], ["O", 0.2379, 0.7142, 0.5554], ["O", 0.2855, 0.8543, 0.796], ["Sr", 0.998, 0.25, 0.8882], ["O", 0.7596, 0.6663, 0.8839], ["O", 0.9118, 0.0288, 0.7907], ["Sr", 0.4726, 0.5192, 0.9491], ["O", 0.7161, 0.2193, 0.7629], ["Sr", 0.7809, 0.2561, 0.7046], ["O", 0.7778, 0.234, 0.434], ["Sr", 0.2258, 0.2783, 0.4876], ["Sr", 0.7479, 0.7352, 0.9409], ["O", 0.9685, 0.3015, 0.9614], ["O", 0.2106, 0.9621, 0.4894], ["O", 0.4507, 0.7988, 0.9671], ["Sr", 0.0499, 0.5091, 0.8124], ["O", 0.192, 0.4805, 0.4882], ["O", 0.6138, 0.6427, 0.985], ["Sr", 0.7085, 0.0282, 0.7855], ["O", 0.7456, 0.5422, 0.6114], ["Sr", 0.7697, 0.3209, 0.6139], ["O", 0.2597, 0.9613, 0.9513], ["O", 0.2347, 0.4843, 0.8345], ["O", 0.4169, 0.1188, 0.9093], ["O", 0.7109, 0.7329, 0.432], ["O", 0.13, 0.6019, 0.653], ["O", 0.9353, 0.2067, 0.6106], ["O", 0.6236, 0.136, 0.9844], ["Sr", 0.9919, 0.2481, 0.4297], ["Sr", 0.797, 0.7545, 0.7304], ["Sr", 0.7454, 0.5207, 0.4272], ["Sr", 0.7981, 0.7672, 0.4903], ["Sr", 0.2367, 0.4976, 0.5481], ["O", 0.9823, 0.0371, 0.885], ["O", 0.535, 0.5388, 0.4204], ["O", 0.6362, 0.1226, 0.8397], ["O", 0.1493, 0.5004, 0.7548], ["Sr", 0.5516, 0.6079, 0.8623], ["O", 0.0392, 0.0447, 0.4223], ["Sr", 0.9849, 0.5049, 0.9556], ["O", 0.3004, 0.8428, 0.6545], ["O", 0.1982, 0.0654, 0.7395], ["Sr", 0.9809, 0.48, 0.7159]]}, "definitions": "The barrier for holes is the channel's valence edge less the insulator's, and that for electrons is the insulator's conduction edge less the channel's. By our own rule, the glass's valence edge passes over one filled level for every 20 anions, which in oxides usually puts it 0.2 to 0.7 eV under the highest, and with nitrogen can put it further. Its conduction edge passes over up to as many empty levels that are spread over fewer than ten atoms.", "run_times": ["r²SCAN and HSE06 on the channel's crystal in our DFT code (8 atoms): 322 s on 16 vCPUs (Intel Xeon).", "melt, quench and vibrations of the glass with PET-MAD, 6 runs (100 atoms): 852 to 1,405 s each on 4 vCPUs (AMD EPYC, Intel Xeon).", "r²SCAN relaxation of the glass in our DFT code, 6 runs (100 atoms): 129 to 1,080 s each on 16 vCPUs (AMD EPYC, Intel Xeon).", "levels of the glass in our DFT code, once with HSE06 and twice with dielectric-dependent PBE0, 6 runs (100 atoms): 289 to 394 s each on 16 vCPUs (AMD EPYC, Intel Xeon).", "melt and quench of the insulator on the channel with PET-MAD, 10 runs (238 atoms): 658 to 1,352 s each on 16 vCPUs (AMD EPYC, Intel Xeon).", "r²SCAN relaxation of the stack in our DFT code, 10 runs (238 atoms): 354 to 1,083 s each on 16 vCPUs (AMD EPYC, Intel Xeon)."]}